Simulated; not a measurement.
{"formula": "C7H5Cl6OSb", "space_group": "P2_1/m", "property": "Mössbauer parameters", "of": {"nucleus": "121Sb"}, "method": {"name": "r²SCAN+rVV10", "program": "dft", "known_error": "In our tests its isomer shifts missed 16 measured ones by 0.5 mm/s on average, and its quadrupole couplings missed 83 measured ones of various elements, three of them Sb's, by 10% in the median."}, "notes": ["The parameters are for atoms at rest. Velocities are for the γ ray of 37.13 keV. The coupling is eQVzz, for the ground level's tabulated quadrupole moment Q of −543 mb (Stone, IAEA, INDC(NDS)-0833, 2021).", "The isomer shift is against InSb, from the density at the nucleus by a straight line that is fitted to the measured shifts of 16 sites. In our tests that line put InSb itself at +0.47 mm/s, and not at zero. How well it ranks similar crystals hasn't been tested.", "Spin–orbit coupling is left out, which can move the gradients at and beside Sb. In our tests it moved some heavy elements' by next to nothing, and Bi's in Bi₂Se₃ by over half.", "The remaining notes are on the crystal's structure and ground state.", "In a crystal of molecules, the gap in r²SCAN+rVV10 was typically 35 to 45% narrower than by G₀W₀ in our tests."], "structure": {"cell": {"a": 8.838, "b": 7.152, "c": 10.45, "beta": 102.6}, "sites": [["Sb", "2e", 0.1433, 0.25, 0.3201], ["H", "2e", 0.2085, 0.25, 0.9409], ["H", "2e", 0.24, 0.25, 0.7108], ["H", "2e", 0.5037, 0.25, 0.6662], ["H", "2e", 0.7043, 0.25, 0.0783], ["H", "2e", 0.7351, 0.25, 0.8488], ["C", "2e", 0.3226, 0.25, 0.9191], ["C", "2e", 0.3409, 0.25, 0.7913], ["C", "2e", 0.4248, 0.25, 0.1549], ["C", "2e", 0.4536, 0.25, 0.0234], ["C", "2e", 0.4897, 0.25, 0.7666], ["C", "2e", 0.6031, 0.25, -0.0018], ["C", "2e", 0.6202, 0.25, 0.8694], ["O", "2e", 0.2909, 0.25, 0.1722], ["Cl", "2e", 0.5818, 0.25, 0.2855], ["Cl", "2e", 0.9758, 0.25, 0.4638], ["Cl", "4f", 0.0085, 0.0191, 0.1783], ["Cl", "4f", 0.3094, 0.0181, 0.4329]], "relaxed_in": "r²SCAN+rVV10", "starting_structure": "a measured one from the Crystallography Open Database"}, "values": {"sites": {"Sb": {"isomer_shift_mm_per_s": 4.72, "quadrupole_coupling_mm_per_s": -5.46, "Vzz_1e21_V_per_m2": 12.4, "asymmetry": 0.01, "Vzz_axis": "along its bonds to Cl and O"}}}, "ground_state": {"method": "r²SCAN+rVV10", "program": "dft", "energy_above_hull_meV_per_atom": 183, "magnetic_order": "none"}, "notes_on_the_results": {"notes": ["By Löwdin's projections, Sb's valence shell holds 1.24 s and 2.10 p electrons, of which the p orbital along the axis of Vzz holds 0.66 electrons, and the two across it 0.72 each on average. These counts move charge from anions to cations, so they compare only between sites with like neighbours, and to about 0.03 electron. In our tests an imbalance of under 0.2 electron followed the gradient poorly. In a few test crystals an s electron was worth about −19 mm/s of shift, and a p electron +1."]}, "run_times": {"this_property": ["r²SCAN+rVV10 single point with electric field gradients (40 atoms, 60 k-points): 14 s on 16 vCPUs (Intel Xeon).", "r²SCAN+rVV10 single point (40 atoms, 60 k-points): 30 s on 16 vCPUs (Intel Xeon).", "Together these used 12 vCPU-minutes."]}}